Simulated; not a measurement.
{"formula": "Cs2NiU3O12", "space_group": "R-3m", "property": "electric field gradients and quadrupole couplings", "method": {"name": "r²SCAN+U (U = 2.4 eV on Ni and 1 eV on uranium)", "program": "our DFT code", "known_error": "In our tests on 74 crystals, none a known magnet or with a U, 83 quadrupole couplings lay typically 10% from the measured ones, but small ones can be far off, and in four salts with nearly degenerate d orbitals Fe's Mössbauer splittings were mostly 1.6 to 3 times too large."}, "notes": ["The gradients are for atoms at rest. Vzz is the tensor's principal value of largest size. A coupling is the size of eQVzz/h, for the isotope's tabulated quadrupole moment Q (Stone, IAEA, INDC(NDS)-0833, 2021). A site's number counts its element's sites in the structure's order. The gradients are calculated with harder PAW data than usual, which can change the gradients at elements other than U by about a tenth.", "Spin–orbit coupling is left out, which can move the gradients at and beside U. In our tests it moved some heavy elements' by next to nothing, and Bi's in Bi₂Se₃ by over half.", "The gradient at Ni is less sure than the known error says. In our repeats of gradients over 0.3 × 10²¹ V/m² that passed our other checks, our DFT code's and VASP's sizes differed by over a quarter at 17 of 48 sites of Ni and 12 of 44 of Ir, against 4% of all others.", "The remaining notes are on the crystal's structure and ground state.", "In our tests on UO₂, CeO₂ and CeF₃, the gap in r²SCAN+U was about 1 to 3 eV too narrow (against the measured gaps in Chen and Kaltsoyannis, J. Phys. Chem. C 126, 11426, 2022; Lukens et al., Chemical Science, 2023; and Itoh et al., Journal of Luminescence, 2009).", "With spin–orbit coupling a gap in r²SCAN+U is usually too narrow, so it needn't be nearer the real one than the gap without."], "structure": {"cell": {"a": 7.832, "c": 17.339}, "sites": [["Cs", "6c", 0, 0, 0.3718], ["Ni", "3a", 0, 0, 0], ["U", "9d", 0.5, 0, 0.5], ["O", "18h", 0.1131, 0.8869, 0.9395], ["O", "18h", 0.1273, 0.8727, 0.1996]], "relaxed_in": "r²SCAN+U (U = 2.4 eV on Ni and 1 eV on uranium)", "starting_structure": "a calculated one from the Alexandria database"}, "values": {"sites": {"Cs": {"Vzz_1e21_V_per_m2": 1.46, "asymmetry": 0.0, "isotope": "133Cs", "quadrupole_coupling_size_MHz": 0.121, "highest_NQR_line_MHz": 0.026}, "Ni": {"Vzz_1e21_V_per_m2": 0.11, "asymmetry": 0.0, "isotope": "61Ni", "quadrupole_coupling_size_MHz": 0.431, "highest_NQR_line_MHz": 0.216}, "U": {"Vzz_1e21_V_per_m2": 29.9, "asymmetry": 0.07, "Vzz_axis": "along c"}, "O1": {"Vzz_1e21_V_per_m2": 10.4, "asymmetry": 0.14, "isotope": "17O", "quadrupole_coupling_size_MHz": 6.47, "highest_NQR_line_MHz": 1.93}, "O2": {"Vzz_1e21_V_per_m2": 2.31, "asymmetry": 0.66, "isotope": "17O", "quadrupole_coupling_size_MHz": 1.43, "highest_NQR_line_MHz": 0.4}}}, "ground_state": {"method": "r²SCAN+U", "program": "our DFT code", "energy_above_hull_meV_per_atom": 67, "magnetic_order": "none"}, "notes_on_the_results": {"notes": ["Among the atoms of U, Vzz lies along 3 different directions."]}, "run_times": {"this_property": ["Our DFT code, r²SCAN+U single point with electric field gradients (18 atoms, 5×5×5 k-mesh, 800 eV cutoff): 3.5 min on 4 vCPUs (Intel Xeon)."]}}